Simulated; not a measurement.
{"formula": "PrPt", "space_group": "Pnma", "property": "relaxed structure and ground state", "method": {"name": "LAK", "program": "VASP 6.6.1", "in_general": "The crystal is relaxed with density functional theory in VASP, a plane-wave PAW code, using LAK, a meta-GGA functional, with spin. DFT starts from a learned potential's guess (PET-MAD or PET-OMat) where that lies near the starting structure, and from the starting structure too where the guess goes far. A few collinear magnetic orders are tried wherever a moment survives, and the relaxation keeps the starting symmetry unless such an order lowers it. All this is at 0 K, for perfectly ordered crystals, without zero-point energy, spin–orbit coupling, a Hubbard U or long-range dispersion forces. VASP gives the energies, forces and stresses, and our own optimiser moves the atoms and the cell, with the stress corrected for the finite cutoff.", "caveats": ["Holding 4f in the core can leave false steps in formation energy against La and Lu, which keep it in the valence. We haven't measured them in LAK. A frozen 4f shell overstates the lanthanides' contraction. In our r²SCAN tests against measured cells, insulators' volumes were typically 2% too large with Pr or Nd and 1 to 2% too small with Dy to Tm, against 0.5% too large with Y, La or Lu.", "Our PAW files hold the 4f electrons of Pr in the core, as those of a trivalent ion, so its 4f moments and levels are left out unless a method treats that shell by name."]}, "notes": ["Pr is calculated as trivalent, with its 4f electrons held in the core, so their moment and levels are left out.", "Holding 4f in the core can leave false steps in formation energy against La and Lu, which keep it in the valence. We haven't measured them in LAK. A frozen 4f shell overstates the lanthanides' contraction. In our r²SCAN tests against measured cells, insulators' volumes were typically 2% too large with Pr or Nd and 1 to 2% too small with Dy to Tm, against 0.5% too large with Y, La or Lu."], "values": {"volume_Å3_per_atom": 25.96, "density_g_per_cm3": 10.75, "formation_energy_eV_per_atom": -1.249, "band_gap_eV": 0.0, "magnetic_order_without_4f_moments": "none"}, "structure": {"cell": {"a": 7.529, "b": 4.72, "c": 5.845}, "sites": [["Pr", "4c", 0.1839, 0.25, 0.1408], ["Pt", "4c", 0.0458, 0.25, 0.6575]], "relaxed_in": "LAK", "starting_structure": "a calculated one from the Materials Project", "before_relaxation": {"space_group": "Pnma", "cell": {"a": 7.418, "b": 4.619, "c": 5.744}, "sites": [["Pr", "4c", 0.1831, 0.25, 0.1381], ["Pt", "4c", 0.0444, 0.25, 0.6525]]}}, "notes_on_the_results": {"notes": ["Relaxed PrPt: space group Pnma, 8 atoms in the primitive cell, 25.96 Å³ per atom, 10.75 g/cm³", "Neighbours: Pr has 7 Pt at 3.01 to 3.23 Å and 8 Pr (4 at 3.89, 2 at 3.98 and 2 at 3.99 Å). Pt has 7 Pr at 3.01 to 3.23 Å and 2 Pt at 3.07 Å.", "Formation energy: −1.249 eV per atom, from double hcp Pr (space group P6_3/mmc, with weak antiferromagnetic 5d moments in LAK) and fcc Pt (space group Fm-3m, ferromagnetic in LAK, unlike the real metal).", "Magnetism: no moments. No lower state came from starting with parallel spins. Pr's 4f moment is left out, since its 4f electrons are held in the core.", "Band gap (LAK): none, so it is a metal. The density of states at the Fermi level, averaged over about 0.1 eV, is 0.54 per eV per atom."]}, "run_times": {"this_calculation": ["VASP, LAK single point, 3 runs (8 atoms, light settings): from 2.1 min (120 k-points) to 5.4 min (120 k-points, spin-polarised) on 4 vCPUs (AMD EPYC), summing to 10 min.", "VASP, LAK single point (8 atoms, 240 k-points): 2.2 min on 16 vCPUs (Intel Xeon).", "The learned potential PET-OMat, finite-difference Hessian to precondition DFT's relaxation, 2 runs (8 atoms): 9 to 10 s each on 4 vCPUs.", "VASP, LAK relaxation, 2 runs (8 atoms): 7.8 min (96 k-points, 5 steps) and 8.5 min (240 k-points, 6 steps) on 16 vCPUs (Intel Xeon).", "VASP, LAK single point with band energies (8 atoms, 224 k-points, bands at 116 k-points): 4.9 min on 16 vCPUs (Intel Xeon).", "Together these used 6.9 vCPU-hours."]}}